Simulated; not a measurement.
{"formula": "Sr2InTaO6", "space_group": "I4/m", "property": "effective masses", "method": {"name": "r²SCAN without spin–orbit coupling or phonons, as the bare bands' conductivity masses, averaged over each edge's carriers at 300 K", "program": "The DFT code and BoltzTraP2 26.3.1", "known_error": "In our tests against HSE06 with spin–orbit coupling, r²SCAN's mean masses were 8% off for the electrons of 12 semiconductors and 13% off for the holes of nine, which were mostly too light."}, "notes": ["A carrier's mass is the harmonic mean over directions.", "The distance to the next band is the least at one k-point, among the states within 0.1 eV of the edge.", "Coordinates of k are in the reciprocal axes of the conventional cell.", "The remaining notes are on the crystal's structure and ground state.", "A real form can lie above another if it is made at high pressure or temperature. DFT can also misrank two forms, as r²SCAN puts rutile above anatase, and hcp Co above bcc.", "In a wide-gap oxide of Ti, V, Nb, Ta, Mo or W, the gap in r²SCAN is typically 0 to 15% below the measured edge of absorption, by our tests."], "structure": {"cell": {"a": 5.707, "c": 8.248}, "sites": [["Sr", "4d", 0, 0.5, 0.25], ["In", "2a", 0, 0, 0], ["Ta", "2b", 0, 0, 0.5], ["O", "4e", 0, 0, 0.2596], ["O", "8h", 0.2063, 0.3144, 0]], "relaxed_in": "r²SCAN", "starting_structure": "a calculated one from the Materials Project"}, "values": {"electron_mass_mₑ": 0.7, "electron_masses_by_direction_mₑ": {"in the ab plane": 0.69, "along c": 0.73}, "electron_density_of_states_mass_mₑ": 1.1, "effective_density_of_conduction_states_at_300_K_per_cm3": 2.7e+19, "conduction_bottom_at": "zone-boundary point k = (0.5, 0.5, 0)", "distance_to_the_next_conduction_band_eV": 0.2, "hole_mass_mₑ": 2.7, "hole_masses_by_direction_mₑ": {"in the ab plane": 3.7, "along c": 1.8}, "hole_density_of_states_mass_mₑ": 9.9, "effective_density_of_valence_states_at_300_K_per_cm3": 7.8e+20, "valence_top_at": "zone-boundary point k = (0.5, 0.5, 0)", "distance_to_the_next_valence_band_eV": 0.0}, "ground_state": {"method": "r²SCAN", "program": "dft", "energy_above_hull_meV_per_atom": 7, "magnetic_order": "none"}, "notes_on_the_results": {"notes": ["The remaining notes are on the crystal's structure and ground state.", "The crystal lies 7 meV per atom above another structure of this formula, a measured one (COD 1544359) in space group P2_1/c."]}, "run_times": {"this_property": ["r²SCAN single point with band energies, 3 runs (10 atoms, 4×4×4 k-mesh): from 4 s (bands at 1 k-point) to 10 s (bands at 61 k-points) on 4 vCPUs (AMD EPYC), summing to 23 s.", "r²SCAN single point with band energies, 4 runs (10 atoms, 4×4×4 k-mesh): from 6 s (bands at 280 k-points) to 10 s (bands at 320 k-points) on 16 vCPUs (AMD EPYC), summing to 31 s.", "BoltzTraP2, band interpolation and Boltzmann transport (10 atoms, 9 bands, 647 irreducible k-points): 38 s on 4 vCPUs (AMD EPYC).", "Together these used 12 vCPU-minutes."]}}